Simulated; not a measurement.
{"formula": "Na3AsS3", "space_group": "P2_13", "property": "point defect", "of": {"defect": "Na vacancy", "site": ["Na", "4a", 0.0814, 0.0814, 0.0814]}, "method": {"name": "r²SCAN supercell at one k-point, searched from several starting structures in PBEsol, corrected for its size, and set against HSE06's band edges", "program": "VASP 6.6.1, with our DFT code for the band edges and the permittivity, and pydefect 0.10.1 for the correction", "known_error": "This sort of defect wasn't checked systematically, but donors' levels deeper than 0.1 eV were 0.4 eV from measured ones on average, and anion vacancies' 0.6 eV, and localised holes were up to 0.8 eV too deep; formation energies were 0.5 eV off for Schottky and Frenkel pairs, nearly all in halides, and a like calculation of neutral oxygen vacancies was 0.8 eV off."}, "notes": ["The remaining notes are on the crystal's structure and ground state.", "The gap in r²SCAN is typically 20 to 30% too narrow, by our tests."], "caution": "Some of these results are doubtful; see the notes after them.", "values": {"host_band_gap_eV": 3.43, "stable_charges": [0, -1], "further_charges_may_be_stable": true, "transition_levels": [{"charges": "0/-1", "above_valence_band_eV": 1.05, "below_conduction_band_eV": 2.38, "kind": "hole localised at the defect"}], "formation_energy_with_fermi_level_at_valence_band_top_eV": {"0": 0.67, "-1": 1.72}, "formation_energy_with_fermi_level_in_mid_gap_eV": 0.01, "growth_for_these_energies": {"favours_the_defect": "most", "chemical_potentials_from_elements_at_0_K_eV": {"Na": -1.99}, "in_equilibrium_with": ["solid Na₃AsS₄ (structure by analogy)", "solid NaAsS₂ from the Materials Project"]}, "opposite_growth": {"chemical_potentials_from_elements_at_0_K_eV": {"Na": -1.45}, "in_equilibrium_with": ["elemental As", "solid Na₂S from the Materials Project"], "adds_to_formation_energy_eV": 0.55}, "unpaired_electrons": {"0": 1, "-1": 0}}, "structure": {"cell": {"a": 8.533}, "sites": [["Na", "4a", 0.0814, 0.0814, 0.0814], ["Na", "4a", 0.3115, 0.3115, 0.3115], ["Na", "4a", 0.8183, 0.8183, 0.8183], ["As", "4a", 0.5278, 0.5278, 0.5278], ["S", "12b", 0.0016, 0.2245, 0.3948]], "relaxed_in": "r²SCAN", "starting_structure": "a measured one from the Crystallography Open Database"}, "ground_state": {"method": "r²SCAN", "program": "our DFT code", "energy_above_hull_meV_per_atom": 0, "magnetic_order": "none"}, "notes_on_the_results": {"notes": ["Charges from +1 to −1 were calculated, in a supercell of 56 atoms whose images lie 12.1 Å apart. There, at one mean-value k-point, away from Γ, VASP relaxed eleven defect structures with PBEsol, and then, with r²SCAN, the best at each charge that the defect held. A relaxation stops, often at its first step in the second functional, once it is predicted to gain under 4 meV more in the first or 8 meV in the second, and that gain is counted. One that runs out of steps may have up to 50 meV left. The size correction (after Kumagai and Oba) uses a static permittivity of 9.9. Of three sites it is on the one that is lowest at a charge of −1, by 0.16 and 0.34 eV in PBEsol. Its other charges were started only there, and on another site its levels may differ.", "Aligned by the mean electrostatic potential, HSE06's valence-band top lies 0.34 eV below r²SCAN's, and its conduction-band bottom 0.21 eV above r²SCAN's, whose gap is 2.88 eV with the supercell's settings. Unless it is said below, a deep level stays put while those edges move, so its depth changes by that edge's shift.", "At the level (0/−1) the hole is localised on and around one As (one with 3 S neighbours). Its energy is taken from the orbital that it empties, in the distorted cell with that orbital filled, since r²SCAN would spread it out, and moves with the valence-band top from r²SCAN to HSE06. In our tests holes that spread this far over their neighbours came out 0.2 to 0.3 eV too deep in a cell of the usual size. It isn't known whether the defect can turn positive, since no starting structure put a second hole into the first one's distortion.", "At a charge of −1, its 6 nearest S (at first 3.02 to 3.13 Å away) move about 0.15 Å outwards, its nearest Na (at first 3.40 Å away) moves about 0.2 Å inwards, and its 3 nearest As (at first 3.49 Å away) move about 0.05 Å inwards. At a charge of 0 the defect has the localised hole. 34% of its orbital is on one As, with 56% in all on three S nearby. The As's 3 bonds to S, of 2.24 to 2.28 Å, shorten by 0.09 Å. The As moves 0.27 Å relative to those neighbours.", "The following capture's numbers are only for information, and aren't settled, since the carrier is loosely trapped, and in GaN such a one's emission came out 0.8 eV too low. At a charge of 0 the defect can capture an electron from the conduction-band bottom, which frees 2.38 eV. The atoms then move, by 3.1 amu^½ Å in mass-weighted distance, and give 0.81 eV to phonons, so the emission peaks at 1.56 eV. Of that relaxation, 0.24 eV is the correction for the cell's size, mostly for the ions' polarisation beyond it. The motion and its forces are only those within the cell. By the forces that set off that motion, the phonons' mean energy is 37 meV, and so the Huang–Rhys factor is 22. That makes the band 0.41 eV wide at half its height in the cold, and 0.52 eV at 300 K. The two states' parabolas cross 0.75 eV up, which is the classical barrier to capture without light. Any error in HSE06's gap passes into these energies.", "With the Fermi level at the valence-band top, As on Na's site and a distant vacancy of As together cost 1.3 eV less, so there this vacancy may turn into such a pair. By this method a hole also traps itself in the perfect crystal, by 0.67 eV, so no more than the rest of its depth binds it to the defect.", "With the Fermi level less than 1.71 eV below the conduction-band bottom its energy is below zero, so it would form until it had pushed the Fermi level back.", "HSE06 often makes so wide a gap too narrow, by a few tenths of an eV or, in the widest, by over 2 eV, so levels may lie further from one edge or both than is given, and one just inside the true gap may be missed. The edges' error also passes into the formation energies of charged states, and of those with a shallow or localised carrier.", "The remaining notes are on the crystal's structure and ground state.", "Learned potentials relaxed some other structures of this formula and put them higher, and DFT didn't calculate them, so one may still be lower."]}, "run_times": {"this_property": ["Our DFT code, r²SCAN single point (28 atoms, 3×3×3 k-mesh): 9 s on 4 vCPUs (Intel Xeon 6975P-C).", "Our DFT code, HSE06 single point with band energies (28 atoms, 3×3×3 k-mesh, bands at 2 k-points): 3.1 min on 16 vCPUs (Intel Xeon).", "Our DFT code, r²SCAN single point with band energies (28 atoms, 32 k-points, bands at 4 k-points): 14 s on 4 vCPUs (AMD EPYC).", "Our DFT code, r²SCAN DFPT Γ-point phonons, permittivity and Born charges with their ground state (28 atoms, 32 k-points, further k-points of its own for the field's response): 88 s on 16 vCPUs (AMD EPYC).", "pydefect, finite-size charge corrections, 18 runs: 2 to 4 s each on 4 vCPUs, summing to 63 s.", "Its runs, timed or not, include those on the perfect crystal, and any on an element, but not those behind its hull of competing phases."]}}